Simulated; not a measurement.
{"formula": "La3Au4Al4", "space_group": "Immm", "property": "relaxed structure and formation energy", "method": {"name": "r²SCAN", "program": "our DFT code", "known_error": "On alloys and other crystals with few anions or none in our tests, it missed measured formation enthalpies by 0.05 eV per atom and volumes by 1.5% on average. Its competing phases and elements may have used any of our builds. Put on one zero, their energies agreed within 0.13 meV per atom in nine of ten, but about one magnetic run in fifty ended in another state."}, "notes": ["A learned potential took the relaxation's first steps, and DFT finished it. No distortion of lower symmetry was looked for, except any that an order of spins or orbitals brings, so the crystal may be unstable against one.", "The values with spin–orbit coupling rest on a further run, with no atom moved. All the others leave it out. In our tests on six compounds, our DFT code and VASP differed by 0.01 eV per atom on average in the coupling's effect on the formation energy.", "The hull is built from a list of measured and predicted phases of these elements, in the same method. Most of those were relaxed by a learned potential and then loosely by DFT, which in a few left the potential's cell as it was.", "In our tests the cohesive energies of 22 transition metals missed by 0.4 eV per atom on average, and a compound carries its elements' errors in proportion.", "The states at the Fermi level are averaged over about 0.1 eV.", "A label such as La1 counts that element's sites, in the structure's order.", "The formation energy is relative to double hcp La, fcc Au and fcc Al.", "Our list of phases has no other structure of this formula, so none was compared."], "values": {"formation_energy_eV_per_atom": -0.815, "energy_above_hull_meV_per_atom": 9, "cohesive_energy_eV_per_atom": 4.44, "band_gap_eV": 0.0, "states_at_fermi_level_per_eV_per_atom": 0.64, "unenhanced_sommerfeld_coefficient_mJ_per_K2_per_mol_of_atoms": 1.5, "density_g_per_cm3": 8.61, "volume_Å3_per_atom": 23.02, "magnetic_order": "none", "formation_energy_with_spin_orbit_eV_per_atom": -0.849, "band_gap_with_spin_orbit_eV": 0.0, "states_at_fermi_level_with_spin_orbit_per_eV_per_atom": 0.63, "dimensions_of_bonding": 3, "is_polar": false, "nearest_neighbours_Å": {"Au–Al": 2.55, "La–Au": 3.31}, "neighbours": {"La1": "8 Au at 3.38 Å and 4 Al at 3.44 Å", "La2": "6 Au (4 at 3.31 and 2 at 3.38 Å) and 8 Al (4 at 3.35, 2 at 3.42 and 2 at 3.48 Å)", "Au1": "2 Al at 2.55 Å (119° apart), 1 Au at 2.81 Å and 6 La at 3.38 Å", "Au2": "5 Al (1 at 2.57, 2 at 2.59 and 2 at 2.63 Å) and 4 La at 3.31 Å", "Al1": "4 Au (2 at 2.59 and 2 at 2.63 Å), 4 Al at 3.07 Å and 4 La (2 at 3.42 and 2 at 3.48 Å) [distorted cuboctahedron]", "Al2": "3 Au (2 at 2.55 and 1 at 2.57 Å) and 6 La (4 at 3.35 and 2 at 3.44 Å)"}, "lowest_mixture_of_other_formulas": [{"formula": "LaAuAl", "space_group": "Imm2", "share_of_atoms": 0.545, "formation_energy_eV_per_atom": -0.818, "structure_is_from": "OQMD"}, {"formula": "LaAu2Al2", "space_group": "P4/nmm", "share_of_atoms": 0.455, "formation_energy_eV_per_atom": -0.83, "structure_is_by_analogy": true}], "energy_above_that_mixture_meV_per_atom": 9}, "structure": {"cell": {"a": 4.287, "b": 4.406, "c": 26.813}, "sites": [["La", "2a", 0, 0, 0], ["La", "4j", 0.5, 0, 0.3499], ["Au", "4i", 0, 0, 0.4475], ["Au", "4j", 0.5, 0, 0.1963], ["Al", "4i", 0, 0, 0.2504], ["Al", "4j", 0.5, 0, 0.1005]], "relaxed_in": "r²SCAN", "before_relaxation": {"source": "a calculated one from the Alexandria database", "space_group": "Immm", "cell": {"a": 4.307, "b": 4.415, "c": 26.92}, "sites": [["La", "2a", 0, 0, 0], ["La", "4j", 0.5, 0, 0.3498], ["Au", "4i", 0, 0, 0.4475], ["Au", "4j", 0.5, 0, 0.1959], ["Al", "4i", 0, 0, 0.2504], ["Al", "4j", 0.5, 0, 0.1004]]}}, "notes_on_the_results": {"notes": ["The relaxed crystal is itself among the listed phases, one from Alexandria.", "No lower state came from starting with parallel or opposed spins."]}, "run_times": {"relaxation_and_ground_state": ["The learned potential PET-MAD, first guess at the structure, which DFT may not use (11 atoms): 10 s on 4 vCPUs (Intel Xeon).", "Our DFT code, r²SCAN single point, 9 runs (11 atoms): from 11 s (120 k-points, light settings) to 26 s (120 k-points, spin-polarised, light settings) on 4 vCPUs (AMD EPYC), summing to 2.9 min.", "Our DFT code, r²SCAN single point, 5 runs: from 13 s (11 atoms, 400 k-points) to 42 s (22 atoms, 120 k-points, spin-polarised, light settings) on 16 vCPUs (AMD EPYC), summing to 2.5 min.", "Our DFT code, r²SCAN relaxation (11 atoms, 144 k-points, 5 steps): 9 s on 16 vCPUs (AMD EPYC).", "Our DFT code, r²SCAN single point with band energies (11 atoms, 200 k-points, bands at 171 k-points): 16 s on 16 vCPUs (AMD EPYC).", "Our DFT code, r²SCAN single point with density of states (11 atoms, 147 k-points, 1,176-point k-mesh for the density of states): 14 s on 16 vCPUs (AMD EPYC).", "Our DFT code, r²SCAN+SOC single point with density of states (11 atoms, 147 k-points, 1,176-point k-mesh for the density of states): 42 s on 16 vCPUs (AMD EPYC).", "Together these used 74 vCPU-minutes."]}}